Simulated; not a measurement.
{"formula": "LaPO4", "space_group": "Cmcm", "property": "lattice thermal conductivity", "of": {"temperature_K": 300}, "method": {"name": "the phonons' Boltzmann equation with three-phonon, four-phonon and isotope scattering, and wave-like tunnelling between branches, on forces from r²SCAN", "program": "The DFT code, phono3py 4.13 and FourPhonon 1.3, with our own scripts for the force constants", "known_error": "In our test of r²SCAN near 300 K on 44 crystals that are bonded in three dimensions, it lay typically 13% above single crystals' measured values and 50% above polycrystals', and one in ten was off by a factor of 2."}, "notes": ["The crystal is taken as perfectly ordered, and any mixing of its elements on one kind of site, as in a solid solution, would usually lower the conductivity, and greatly if their masses differ widely.", "The conductivity is a mean over directions, for the perfect lattice as it is at 0 K, whether or not that survives to this temperature.", "The force constants were fitted to the forces in 118 randomly displaced supercells, with Born charges found by perturbation theory with r²SCAN.", "The strongest bonds set the cubic forces' share, which says little of a loosely held atom.", "The carriers' medians are weighted by the heat that each mode carries, and that of the free path needn't be the product of the other two. These medians follow whichever modes still carry the heat, so more scattering can raise them.", "Branches are counted from the lowest at each wavevector.", "The phonons' mesh has 686 wavevectors, and a listed mode's share of the heat is that of all its equivalent wavevectors together. The modes nearest Γ also stand for the longer waves that the mesh misses, so their shares, and those of the lowest frequencies, depend on the mesh.", "Tunnelling between branches is in the conductivity, and is left out of the shares of the heat and of the medians.", "An element's sites are numbered in the order in which the structure lists them.", "Wavevectors q are in the reciprocal axes of the conventional cell.", "The remaining notes are on the crystal's structure and ground state.", "The gap in r²SCAN is typically 20 to 30% too narrow, by our tests."], "values": {"conductivity_W_per_m_K": 7.4, "conductivity_by_axis_W_per_m_K": {"a": 7.0, "b": 8.0, "c": 7.3}, "isotopically_pure_conductivity_W_per_m_K": 7.5, "conductivity_in_100_nm_grains_W_per_m_K": 5.4, "conductivity_by_axis_within_one_100_nm_grain_W_per_m_K": {"a": 5.2, "b": 5.9, "c": 5.2}, "frequency_below_which_heat_is_carried_in_100_nm_grains_cm-1": {"50%": 81, "90%": 183}, "percent_of_heat_by_the_lowest_three_branches_in_100_nm_grains": 58, "lattice_thermal_diffusivity_mm2_per_s": 3.7, "isochoric_heat_capacity_MJ_per_m3_K": 2.02, "heat_carriers": {"median_free_path_nm": 26, "median_speed_km_per_s": 3.2, "median_lifetime_ps": 7.1, "percent_of_heat_capacity_that_carries_half_the_heat": 2.2}, "frequency_below_which_heat_is_carried_cm-1": {"50%": 67, "90%": 163}, "percent_of_heat_by_frequency_cm-1": {"0 to 50": 29, "50 to 100": 44, "100 to 150": 14, "150 to 200": 6, "200 to 250": 1, "250 to 300": 1, "300 to 350": 0, "350 to 400": 1, "over 400": 4}, "percent_of_heat_by_branch": {"1": 27, "2": 24, "3": 13, "4": 14, "5": 4, "6": 2, "7 to 36": 16}, "modes_that_carry_the_most_heat": [{"branch": 4, "at": "q = (1/7, 1/7, 1/7)", "equivalent_wavevectors": 8, "frequency_cm-1": 67, "speed_km_per_s": 5.6, "lifetime_ps": 10, "percent_of_heat": 1.8}, {"branch": 3, "at": "q = (1/7, 0, 1/7)", "equivalent_wavevectors": 4, "frequency_cm-1": 48, "speed_km_per_s": 5.3, "lifetime_ps": 21, "percent_of_heat": 1.7}, {"branch": 4, "at": "q = (0, 0, 1/7)", "equivalent_wavevectors": 2, "frequency_cm-1": 45, "speed_km_per_s": 6.4, "lifetime_ps": 24, "percent_of_heat": 1.7}, {"branch": 2, "at": "q = (0, 0, 1/7)", "equivalent_wavevectors": 2, "frequency_cm-1": 19, "speed_km_per_s": 2.9, "lifetime_ps": 110, "percent_of_heat": 1.7}, {"branch": 4, "at": "q = (0, 1/7, 1/7)", "equivalent_wavevectors": 4, "frequency_cm-1": 62, "speed_km_per_s": 6.0, "lifetime_ps": 12, "percent_of_heat": 1.4}, {"branch": 4, "at": "q = (0, 1/7, 0)", "equivalent_wavevectors": 2, "frequency_cm-1": 52, "speed_km_per_s": 6.8, "lifetime_ps": 15, "percent_of_heat": 1.4}, {"branch": 1, "at": "q = (1/7, 0, 1/7)", "equivalent_wavevectors": 4, "frequency_cm-1": 25, "speed_km_per_s": 2.7, "lifetime_ps": 63, "percent_of_heat": 1.4}, {"branch": 2, "at": "q = (1/7, 1/7, 1/7)", "equivalent_wavevectors": 8, "frequency_cm-1": 46, "speed_km_per_s": 3.9, "lifetime_ps": 15, "percent_of_heat": 1.3}], "heat_capacity_weighted_anharmonic_linewidth_percent_of_frequency": 1.6, "cubic_forces_at_classical_thermal_displacements_percent_of_harmonic": 13, "four_phonon_percent_of_heat_carrying_phonons_scattering": 10, "tunnelling_percent_of_conductivity": 2}, "measured": ["Measured on LaPO4 (P21/c): thermal conductivity 3.61 W/(m K) (polycrystal, 298 K, from thermal diffusivity)."], "structure": {"cell": {"a": 7.193, "b": 6.413, "c": 7.287}, "sites": [["La", "4c", 0, 0.1502, 0.25], ["P", "4c", 0, 0.6529, 0.25], ["O", "8f", 0, 0.2006, 0.5819], ["O", "8g", 0.1716, 0.5098, 0.25]], "relaxed_in": "r²SCAN", "starting_structure": "a calculated one from the Open Quantum Materials Database"}, "ground_state": {"method": "r²SCAN", "program": "dft", "energy_above_hull_meV_per_atom": 25, "magnetic_order": "none"}, "notes_on_the_results": {"notes": ["The conductivity would be 16% higher without four-phonon scattering, and 1% higher in the relaxation-time approximation.", "Our own correction for the longest sound waves, which phono3py's mesh samples poorly, gives 10% of the conductivity.", "The grains' walls are taken to scatter every phonon. The conductivity in grains includes 0.19 W/(m K) of tunnelling, which was calculated again with the walls' scattering added to the modes' widths. The values by axis within one grain include tunnelling.", "By the fitted force constants, the lowest optical mode at Γ is 45 cm⁻¹, moving the atoms mostly along a, with 67% of its kinetic energy on La, 21% on O (12% on O2) and 11% on P; and the lowest mode of the waves that double the cell, at q = (0, 0, 1/2), is 33 cm⁻¹, moving the atoms mostly along a, with 64% of its kinetic energy on La, 24% on O (13% on O2 and 11% on O1) and 12% on P. Under 40 cm⁻¹ the fit can be off by tens of cm⁻¹, and can hide a weak instability. A mode can be low because its atoms are heavy, so these shares needn't show which atom is held most loosely.", "A separate calculation of its harmonic spectrum, by frozen waves, found no imaginary mode at its own wavevectors.", "The remaining notes are on the crystal's structure and ground state.", "The crystal lies 25 meV per atom above another structure of this formula, a measured one (COD 9001647) in space group P2_1/c."]}, "run_times": {"this_property": ["Drawing of randomly displaced supercells: 2 s on 4 vCPUs (AMD EPYC).", "r²SCAN single point, 76 runs: from 15 s (36 atoms, 6 k-points) to 59 s (48 atoms, 2×2×2 k-mesh) on 4 vCPUs (Intel Xeon), summing to 31 min.", "r²SCAN single point, 46 runs (60 atoms): from 6 s to 27 s (both of those: 2×2×2 k-mesh) on 16 vCPUs, summing to 10 min.", "r²SCAN DFPT permittivity and Born charges with their ground state (12 atoms, 72 k-points, further k-points of its own for the field's response): 9 s on 16 vCPUs (Intel Xeon).", "phono3py and FourPhonon, phonon Boltzmann transport with three-phonon scattering and randomly sampled four-phonon processes, after a fit of force constants to given forces (12 atoms, 686 three-phonon q-points): 3.7 min on 16 vCPUs (AMD EPYC).", "Together these used 5.8 vCPU-hours."]}}